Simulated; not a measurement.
{"formula": "AuF3", "space_group": "R-3c", "property": "lattice thermal conductivity", "of": {"temperature_K": 600}, "method": {"name": "the phonons' Boltzmann equation with three-phonon, four-phonon and isotope scattering but none by spins, and wave-like tunnelling between branches, on forces from r²SCAN", "program": "The DFT code, phono3py 4.13 and FourPhonon 1.3, with our own scripts for the force constants", "known_error": "In our tests near 300 K, some in PBEsol, crystals that were too anharmonic for this method or had imaginary modes came out at 0.3 to 4 times the measured value."}, "notes": ["The forces are those of the antiferromagnetic state that was calculated, at 0 K. Heat that the spins carry is left out, and so is their scattering of phonons. That scattering would lower the lattice's part, above all where the spins are disordered. In our test at 300 K, MnF₂, MnO and MnTe, and NiO and Fe₂O₃ with a U, came out at 0.7 to 1.4 times their measured conductivities, but Cr₂O₃ at 3.4 times.", "Wavevectors q are in the reciprocal axes of the conventional cell.", "The values leave out spin–orbit coupling.", "The remaining notes are on the crystal's structure and ground state.", "r²SCAN can choose the wrong magnetic order, or give one to a crystal that really has none."], "caution": "Some of these results are doubtful; see the notes after them.", "values": {"conductivity_W_per_m_K": null}, "structure": {"cell": {"a": 5.75, "c": 14.425}, "sites": [["Au", "6b", 0, 0, 0], ["F", "18e", 0.4402, 0, 0.25]], "relaxed_in": "r²SCAN", "starting_structure": "a calculated one from the Alexandria database"}, "ground_state": {"method": "r²SCAN", "program": "dft", "energy_above_hull_meV_per_atom": 115, "magnetic_order": "antiferromagnetic"}, "notes_on_the_results": {"notes": ["The conductivity isn't settled, since in displacements as large as thermal motion's at 600 K the cubic forces are 33.8% of the harmonic ones, and we trust force constants of the lattice at rest only up to 30%. The fitted force constants give no imaginary phonon.", "Its phonons' widths are on average 24.4% of their frequencies, counting none as over 100%, where we trust this perturbation theory only up to 8%. The solution itself came to 1.33 W/(m K), as a mean over directions. That and the figures below may be far off, and count as no values. In our tests, crystals that were too anharmonic mostly came out at 0.4 to 0.9 times their measured conductivities, but CuI at 4 times. The force constants were fitted to the forces in 108 randomly displaced supercells, with Born charges found by perturbation theory with PBEsol+U, on the crystal as relaxed in that, with a U of 2.5 eV on Au.", "By direction, the solution came to 1.27 W/(m K) in the plane of a and b, and 1.46 along c.", "The heat capacity is 2.34 MJ/(m³ K). In displacements as large as classical thermal motion's, the cubic forces are 34% of the harmonic ones. The strongest bonds set that figure, which says little of a loosely held atom. Over all the modes, most of which carry little heat, the phonons' widths are on average 24.4% of their frequencies. Four-phonon collisions make 28% of the scattering of those that carry the heat.", "Half of the heat is carried by phonons below 83 cm⁻¹, and nine tenths below 418, in a spectrum that reaches 526. Half is carried by free paths of over 0.63 nm, in modes that hold 13% of the heat capacity. Half is carried by phonons that are faster than 2.5 km/s, and half by those that live longer than 0.30 ps. These medians follow whichever modes still carry the heat, so more scattering can raise them.", "By frequency, in steps of 50 cm⁻¹ from zero, the shares of the heat are 30, 23, 9, 4, 2, 3, 7, 9, 8 and 5%. By branch, counted from the lowest at each wavevector, the first 6 carry 23, 16, 9, 3, 3 and 2%, and the other 18 together 43%.", "These are the 8 modes with the largest shares of the heat on this mesh of 1,815 wavevectors, each with its number of equivalent wavevectors, its frequency, speed and lifetime, and their joint share: branch 2 at q = (0, 2/11, 1/5), ×6, 17 cm⁻¹, 1.9 km/s, 8.1 ps, 0.4%; branch 1 at q = (0, 1/11, 1/5), ×6, 8 cm⁻¹, 1.3 km/s, 13 ps, 0.4%; branch 2 at q = (1/11, 2/11, 2/5), ×12, 24 cm⁻¹, 2.2 km/s, 2.8 ps, 0.4%; branch 1 at q = (1/11, 1/11, 4/5), ×12, 28 cm⁻¹, 2.5 km/s, 2.2 ps, 0.4%; branch 1 at q = (1/11, 1/11, 1), ×12, 39 cm⁻¹, 3.0 km/s, 1.3 ps, 0.3%; branch 2 at q = (1/11, 3/11, 3/5), ×12, 34 cm⁻¹, 2.1 km/s, 2.6 ps, 0.3%; branch 1 at q = (3/11, 2/11, 1/5), ×12, 37 cm⁻¹, 2.5 km/s, 1.7 ps, 0.3%; branch 1 at q = (2/11, 1/11, 0), ×12, 19 cm⁻¹, 1.9 km/s, 2.9 ps, 0.3%. The modes nearest Γ also stand for the longer waves that the mesh misses, so their shares, and those of the lowest frequencies, depend on the mesh. The four-phonon rates are sampled at random, so the lifetime and share of a mode that is scattered mostly that way can be far off.", "It would be 33% higher without four-phonon scattering, the same with one isotope of each element, and 8% lower by relaxation times, which treat every collision as resisting the flow. Tunnelling between modes gives 36% of it, or 0.49 W/(m K), which is left out of the shares of the heat above. In grains of 100 nm, whose walls scatter every phonon, it is 1.32 W/(m K), or 99% as much. That includes 0.49 W/(m K) of tunnelling, which was calculated again with the walls' scattering added to the modes' widths. Of the heat in those grains, tunnelling aside, half is carried below 85 cm⁻¹ and nine tenths below 418, and the lowest three branches carry 48%. With tunnelling, the conductivity within such a grain is 1.26 W/(m K) along a, 1.26 along b and 1.44 along c. Tunnelling isn't calculated again for the mean values without four-phonon scattering and with one isotope of each element, but is held at 0.49 W/(m K).", "By the fitted force constants, the lowest optical mode at Γ is 45 cm⁻¹, with 100% of its kinetic energy on F; and the lowest mode of the waves that double the cell, at q = (0, 1/2, 1), is 48 cm⁻¹, with 82% of its kinetic energy on Au and 18% on F. A mode can be low because its atoms are heavy, so these shares needn't show which atom is held most loosely.", "At 600 K its phonons are strongly damped. Heat then also shifts their frequencies, which is left out, and can change the value by a third or more.", "A separate calculation of its harmonic spectrum, by frozen waves, found no imaginary mode at its own wavevectors.", "The remaining notes are on the crystal's structure and ground state.", "The crystal lies 115 meV per atom above another structure of this formula, one from the Materials Project in space group P6_122.", "Without a U, the gap in r²SCAN of a compound with moments on an open d shell can be several times too narrow."]}, "run_times": {"this_property": ["Drawing of randomly displaced supercells: 1 s on 4 vCPUs (AMD EPYC).", "r²SCAN single point, 112 runs (spin-polarised): from 14 s (24 atoms, 45 k-points) to 91 s (40 atoms, 30 k-points) on 16 vCPUs, summing to 64 min.", "PBEsol+U single point, 14 runs (8 atoms, spin-polarised): from 5 s (50 k-points, light settings) to 22 s (400 k-points) on 4 vCPUs, summing to 2.2 min.", "PBEsol+U search for the lowest filling of the orbitals, 2 runs (8 atoms, spin-polarised, light settings): 3 s (16 k-points) and 3 s (25 k-points) on 4 vCPUs (Intel Xeon).", "PBEsol+U relaxation (8 atoms, 5×5×5 k-mesh, spin-polarised, 6 steps): 16 s on 4 vCPUs (AMD EPYC).", "PBEsol+U single point with band energies (8 atoms, 7×7×7 k-mesh, bands at 176 k-points, spin-polarised): 30 s on 16 vCPUs (Intel Xeon).", "PBEsol+U single point with band energies, 2 runs (8 atoms, 7×7×7 k-mesh, spin-polarised): 16 s (bands at 76 k-points) and 17 s (bands at 91 k-points) on 4 vCPUs (AMD EPYC).", "PBEsol+U DFPT permittivity and Born charges with their ground state (8 atoms, 7×7×7 k-mesh, 12×12×12 k-mesh for the field's response in a reduced basis, spin-polarised): 5.7 min on 32 vCPUs (AMD EPYC).", "phono3py and FourPhonon, phonon Boltzmann transport with three-phonon scattering and randomly sampled four-phonon processes, after a fit of force constants to given forces (8 atoms, 1,815 three-phonon q-points): 3.6 min on 16 vCPUs (Intel Xeon).", "Together these used 21 vCPU-hours."]}}